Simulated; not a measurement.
{"formula": "Rb4N2Cl3", "space_group": "C2/c", "property": "effective masses", "method": {"name": "r²SCAN+rVV10 without spin–orbit coupling or phonons, as the bare bands' conductivity masses, averaged over each edge's carriers at 300 K", "program": "The DFT code and BoltzTraP2 26.3.1"}, "notes": ["A carrier's mass is the harmonic mean over directions.", "The distance to the next band is the least at one k-point, among the states within 0.1 eV of the edge.", "A density-of-states mass is that of one band with both spins which would hold as many carriers.", "The moments are held in their order, which a real crystal may have lost at 300 K. Another order, even of nearly the same energy, can halve or double a heavy mass.", "Values are capped at 50 mₑ. A heavier mass is only rough, and the interpolation's noise can make it far too light.", "Coordinates of k are in the reciprocal axes of the conventional cell.", "The remaining notes are on the crystal's structure and ground state.", "r²SCAN+rVV10 can choose the wrong magnetic order, or give one to a crystal that really has none."], "caution": "Some of these results are doubtful; see the notes after them.", "structure": {"cell": {"a": 14.93, "b": 8.84, "c": 8.523, "beta": 93.58}, "sites": [["Rb", "8f", 0.0487, 0.2237, 0.011], ["Rb", "8f", 0.2168, 0.4409, 0.3469], ["N", "8f", 0.2476, 0.2767, 0.0624], ["Cl", "4e", 0, 0.5126, 0.25], ["Cl", "8f", 0.1317, 0.0973, 0.3632]], "relaxed_in": "r²SCAN+rVV10", "starting_structure": "a calculated one from the Alexandria database"}, "values": {"electron_mass_mₑ": "over 50", "electron_masses_by_direction_mₑ": {"along b": "over 50", "at 3° from [10−1]": "over 50", "at 28° from [101]": "over 50"}, "electron_density_of_states_mass_mₑ": 16, "effective_density_of_conduction_states_at_300_K_per_cm3": 1.6e+21, "conduction_bottom_at": "zone-boundary point k = (0.5, 0.5, −0.5)", "distance_to_the_next_conduction_band_of_its_spin_eV": 0.0, "distance_to_the_conduction_bottom_of_the_other_spin_eV": 0.13, "hole_mass_mₑ": 29, "hole_masses_by_direction_mₑ": {"along c": 19, "along b": 35, "normal to the bc plane": 49}, "hole_density_of_states_mass_mₑ": 9.7, "effective_density_of_valence_states_at_300_K_per_cm3": 7.6e+20, "valence_top_at": "Γ", "distance_to_the_next_valence_band_of_its_spin_eV": 0.0, "distance_to_the_valence_top_of_the_other_spin_eV": "over 3"}, "ground_state": {"method": "r²SCAN+rVV10", "program": "dft", "energy_above_hull_meV_per_atom": 55, "magnetic_order": "ferromagnetic", "kind_of_order_is_decided_in_this_method": false}, "notes_on_the_results": {"notes": ["The conduction band comes within 0.02 eV of its bottom at Γ too.", "Electrons, whose edge lies at the zone-boundary point k = (0.5, 0.5, −0.5): 57 mₑ along b, 68 at 3° from [10−1] and 220 at 28° from [101], with a harmonic mean of 81. Their band comes within 0.02 eV of that edge at Γ, where the gap counts as direct. Their density-of-states mass, that of one band with both spins which would hold as many carriers as all their valleys do, is 16.2 mₑ. At the edge's own wavevector, the next band of its spin lies 0.02 eV higher. Among the states within 0.1 eV of the edge, that vertical distance falls to zero. The other spin's edge lies about 0.13 eV higher.", "Holes, whose edge lies at Γ: 18.8 mₑ along c, 35.3 along b and 49.2 normal to the bc plane, with a harmonic mean of 29.4. Their density-of-states mass, that of one band with both spins which would hold as many carriers as all their valleys do, is 9.69 mₑ. At the edge's own wavevector, the next band of its spin lies 0.08 eV lower. Among the states within 0.1 eV of the edge, that vertical distance falls to zero. The other spin's edge lies about 4.31 eV lower.", "The gap of these bands, 0.95 eV, is well under HSE06's, 1.87, so their edges may be other states than the real ones, or have other shapes.", "The remaining notes are on the crystal's structure and ground state.", "The magnetic order is undecided, since a rougher run with opposed spins, which are slight within the atomic spheres, ended near or below parallel spins and wasn't followed up.", "Where a spin is spread over several atoms, as here, the gap in r²SCAN+rVV10 was typically about half of HSE06's in our tests."], "on_the_method": {"known_error": "We have no test on magnets or on bands as narrow as its electrons' and holes', whose masses depend strongly on the functional, and whose real carriers often hop as small polarons."}}, "run_times": {"this_property": ["r²SCAN+rVV10 single point with band energies, 6 runs (18 atoms, 72 k-points, spin-polarised): from 25 s (bands at 1 k-point) to 3.8 min (bands at 320 k-points) on 16 vCPUs (Intel Xeon), summing to 8.1 min.", "BoltzTraP2, band interpolation and Boltzmann transport (18 atoms, 8 bands, 162 irreducible k-points): 4 s on 4 vCPUs (Intel Xeon).", "Together these used 2.2 vCPU-hours."]}}